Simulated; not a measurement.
{"series": "Capture at the levels of N_O in bixbyite In₂O₃", "what_changes": "the charge", "about": "These values are gathered from the members' own records, and the series may have further members that aren't given here. A pair of members is compared in the methods that have both. The methods disagree on it if two put it in opposite orders, each by more than any stated margin, and it's otherwise too close to tell if one is within that margin. Signs are counted likewise. A percentage is null where the mean size is within the margin. Agreement between methods doesn't show that they're right.", "quantities": [{"quantity": "the level above the valence band, in eV", "methods_and_checks": ["DFT, in supercells of 120 to 224 sites, with the screened hybrid HSE06, r²SCAN with 1/ε∞ of exact exchange (DD-r²SCAN), the middle-range hybrid HISS and plain r²SCAN. Each has its own band edges and its own curves, along the line between the two charges' minima. A small v is a vacancy. HSE06's levels passed their lab check, missing 55 measured ones, mostly in Si, Ge and GaN, by 0.13 eV on average (10% of the gap), while HISS's and r²SCAN's failed it. HSE06's differences within a host missed by 0.14 eV, nearly their own mean size, its only three in oxides were about 0.4 eV too shallow, and no gate oxide or silicon nitride was checked."], "members": [{"member": "(+5/+4)", "note": "Its own record has further notes. In N_O(+5), N has left its site. In N_O(+4), N has left its site. It's outside the gap in r²SCAN."}, {"member": "(+3/+2)", "HSE06": 1.27, "DD-r²SCAN": 1.79, "HISS": 1.79}, {"member": "(+2/+1)", "note": "+1 is never the stable charge.", "HSE06": 1.54, "DD-r²SCAN": 2.07, "HISS": 2.11, "r²SCAN": 0.76}, {"member": "(+1/0)", "note": "+1 is never the stable charge. Its own record has further notes.", "HSE06": 1.46, "DD-r²SCAN": 1.66, "HISS": 1.83}, {"member": "(0/-1)", "HSE06": 1.92, "DD-r²SCAN": 2.54, "HISS": 2.54, "r²SCAN": 1.28}]}, {"quantity": "the mean of the two charges' relaxation energies, in eV", "methods_and_checks": ["DFT, in supercells of 120 to 224 sites, with the screened hybrid HSE06, r²SCAN with 1/ε∞ of exact exchange (DD-r²SCAN), the middle-range hybrid HISS and plain r²SCAN. Each has its own band edges and its own curves, along the line between the two charges' minima. A small v is a vacancy. These missed their lab check: 20 in HSE06, mostly in GaN, were too large by 0.17 eV on average (53% of their mean), as an offset and not a factor, though changes within a host were good to 28%."], "members": [{"member": "(+5/+4)", "note": "Its own record has further notes. In N_O(+5), N has left its site. In N_O(+4), N has left its site. r²SCAN's rests on an extended curve.", "HSE06": 1.38, "DD-r²SCAN": 1.48, "HISS": 1.56, "r²SCAN": 1.09}, {"member": "(+3/+2)", "note": "HSE06's and r²SCAN's rest on an extended curve.", "HSE06": 1.34, "DD-r²SCAN": 1.41, "HISS": 1.49, "r²SCAN": 1.12}, {"member": "(+2/+1)", "note": "+1 is never the stable charge.", "HSE06": 1.27, "DD-r²SCAN": 1.36, "HISS": 1.46, "r²SCAN": 1.06}, {"member": "(+1/0)", "note": "+1 is never the stable charge. Its own record has further notes. HSE06's, DD-r²SCAN's, HISS's and r²SCAN's rest on an extended curve.", "HSE06": 2.87, "DD-r²SCAN": 3.05, "HISS": 3.38, "r²SCAN": 2.3}, {"member": "(0/-1)", "HSE06": 1.02, "DD-r²SCAN": 1.11, "HISS": 1.22, "r²SCAN": 0.84}], "agreement": {"margin": 0.03, "all methods": {"on_each_member's_sign": {"disagree": 0}, "on_each_pair's_order": {"agree": 7, "disagree": 0, "too_close_to_tell": 3}}, "DD-r²SCAN against HSE06": {"on_each_member's_sign": {"disagree": 0}, "on_each_pair's_order": {"agree": 10, "disagree": 0}, "mean_difference": 0.106, "mean_absolute_difference_as_percent_of_the_mean_size": 6.7, "mean_absolute_difference_in_changes_between_members_as_percent_of_their_mean_size": 6.0}, "HISS against HSE06": {"on_each_member's_sign": {"disagree": 0}, "on_each_pair's_order": {"agree": 9, "disagree": 0}, "mean_difference": 0.246, "mean_absolute_difference_as_percent_of_the_mean_size": 15.6, "mean_absolute_difference_in_changes_between_members_as_percent_of_their_mean_size": 19.4}, "r²SCAN against HSE06": {"on_each_member's_sign": {"disagree": 0}, "on_each_pair's_order": {"agree": 8, "disagree": 0}, "mean_difference": -0.294, "mean_absolute_difference_as_percent_of_the_mean_size": 18.7, "mean_absolute_difference_in_changes_between_members_as_percent_of_their_mean_size": 22.6}}}, {"quantity": "the classical barrier to capturing an electron, in eV, where the level is in the gap and the curves give one under 2.5", "methods_and_checks": ["DFT, in supercells of 120 to 224 sites, with the screened hybrid HSE06, r²SCAN with 1/ε∞ of exact exchange (DD-r²SCAN), the middle-range hybrid HISS and plain r²SCAN. Each has its own band edges and its own curves, along the line between the two charges' minima. A small v is a vacancy. These missed their lab check: half of 16 in HSE06 were 0.12 to 2.3 eV where the measured activation energy is under 0.09, so a high one doesn't show that the real capture is slow."], "members": [{"member": "(+5/+4)", "note": "Its own record has further notes. In N_O(+5), N has left its site. In N_O(+4), N has left its site. HSE06's, DD-r²SCAN's and HISS's rest on an extended curve."}, {"member": "(+3/+2)", "note": "HSE06's, DD-r²SCAN's, HISS's and r²SCAN's rest on an extended curve.", "HSE06": 0.0, "DD-r²SCAN": 0.01, "HISS": 0.01, "r²SCAN": 0.0}, {"member": "(+2/+1)", "note": "+1 is never the stable charge.", "HSE06": 0.01, "DD-r²SCAN": 0.0, "HISS": 0.0, "r²SCAN": 0.01}, {"member": "(+1/0)", "note": "+1 is never the stable charge. Its own record has further notes. DD-r²SCAN's rests on an extended curve."}, {"member": "(0/-1)", "HSE06": 0.04, "DD-r²SCAN": 0.01, "HISS": 0.02, "r²SCAN": 0.07}]}, {"quantity": "the classical barrier to capturing a hole, in eV, where the level is in the gap and the curves give one under 2.5", "methods_and_checks": ["DFT, in supercells of 120 to 224 sites, with the screened hybrid HSE06, r²SCAN with 1/ε∞ of exact exchange (DD-r²SCAN), the middle-range hybrid HISS and plain r²SCAN. Each has its own band edges and its own curves, along the line between the two charges' minima. A small v is a vacancy. These missed their lab check: half of 16 in HSE06 were 0.12 to 2.3 eV where the measured activation energy is under 0.09, so a high one doesn't show that the real capture is slow."], "members": [{"member": "(+5/+4)", "note": "Its own record has further notes. In N_O(+5), N has left its site. In N_O(+4), N has left its site. "}, {"member": "(+3/+2)", "HSE06": 0.0, "DD-r²SCAN": 0.04, "HISS": 0.02, "r²SCAN": 0.09}, {"member": "(+2/+1)", "note": "+1 is never the stable charge. HISS's rests on an extended curve.", "HSE06": 0.03, "r²SCAN": 0.02}, {"member": "(+1/0)", "note": "+1 is never the stable charge. Its own record has further notes.", "DD-r²SCAN": 0.09}, {"member": "(0/-1)", "note": "r²SCAN's rests on an extended curve."}]}]}